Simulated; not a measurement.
{"formula": "MnPd4Au4", "space_group": "I4/mmm", "property": "electric field gradients and quadrupole couplings", "method": {"name": "r²SCAN", "program": "our DFT code", "known_error": "These runs use our DFT code's usual PAW data, as the ground state did."}, "notes": ["The gradients are for atoms at rest. Vzz is the tensor's principal value of largest size. A coupling is the size of eQVzz/h, for the isotope's tabulated quadrupole moment Q (Stone, IAEA, INDC(NDS)-0833, 2021).", "Spin–orbit coupling is left out, which can move the gradients at and beside Au. In our tests it moved some heavy elements' by next to nothing, and Bi's in Bi₂Se₃ by over half.", "The gradients are those of the magnetic state, whose order, uneven filling of the orbitals or slight distortion can give a site a gradient or an asymmetry that the structure's symmetry forbids. Where it makes a site's atoms differ, the largest is given. An NQR line leaves out the hyperfine field of that order, which would split it.", "The remaining notes are on the crystal's structure and ground state.", "r²SCAN can give a metal moments that are too large, or that the real one lacks, and can choose the wrong order."], "caution": "Some of these results are doubtful; see the notes after them.", "values": {"sites": {"Mn": {"Vzz_1e21_V_per_m2": -0.4, "asymmetry": 0.0, "isotope": "55Mn", "quadrupole_coupling_size_MHz": 3.18, "highest_NQR_line_MHz": 0.953}, "Pd": {"Vzz_1e21_V_per_m2": -2.3, "asymmetry": 0.19, "isotope": "105Pd", "quadrupole_coupling_size_MHz": 36.6, "highest_NQR_line_MHz": 10.9}, "Au": {"Vzz_1e21_V_per_m2": 6.3, "asymmetry": 0.1, "Vzz_axis": "at right angles to c (along its bonds to Au and Mn)", "isotope": "197Au", "quadrupole_coupling_size_MHz": 83.3, "highest_NQR_line_MHz": 41.7}}}, "structure": {"cell": {"a": 8.529, "c": 3.963}, "sites": [["Mn", "2a", 0, 0, 0], ["Pd", "8h", 0.3366, 0.3366, 0], ["Au", "8i", 0.3268, 0, 0]], "relaxed_in": "r²SCAN", "starting_structure": "a calculated one from the Alexandria database"}, "ground_state": {"method": "r²SCAN", "program": "our DFT code", "energy_above_hull_meV_per_atom": 4, "magnetic_order": "ferromagnetic"}, "notes_on_the_results": {"notes": ["Among the atoms of Au, Vzz lies along 2 different directions.", "By Löwdin's projections in our DFT code, Au's d orbitals hold 9.73 electrons, and dxy + dx²−y² − (dxz + dyz)/2 − dz² is +0.01, with z along the axis of Vzz. These counts move charge from anions to cations, so they compare only between sites with like neighbours, and to about 0.03 electron. A positive imbalance makes Vzz more positive, but uneven p orbitals, which aren't counted, often outweigh it.", "The gradient at Pd is what is left of large parts that cancel. In our repeats of gradients over 0.3 × 10²¹ V/m² that passed our other checks, our DFT code's and VASP's sizes differed by over a quarter at 3 of 36 sites of Pd.", "The gradient at Au is less sure than the known error says. Those of linear gold(I) were 11 to 38% too small, and those of square-planar gold(III) up to 1.9 mm/s off, most of all where the measured one is near zero.", "At Mn and Pd, a coarser mesh of k-points may change the gradient by up to a quarter, or by 0.04 × 10²¹ V/m² where it is small."]}, "run_times": {"this_property": ["Our DFT code, r²SCAN single point with electric field gradients (9 atoms, 3,000 k-points, spin-polarised): 2.4 min on 16 vCPUs (Intel Xeon).", "Our DFT code, r²SCAN single point with electric field gradients on a coarser k-mesh as a check (9 atoms, 1,296 k-points, spin-polarised): 2.1 min on 4 vCPUs (Intel Xeon).", "Our DFT code, r²SCAN single point (9 atoms, 648 k-points, spin-polarised): 86 s on 4 vCPUs (AMD EPYC).", "Together these used 52 vCPU-minutes."]}}